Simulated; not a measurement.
{"material": "amorphous Hf₅₈Si₂₅Nb₁₇ oxide", "nominal_atomic_percent": {"Hf": 18.8, "Nb": 5.51, "O": 67.59, "Si": 8.1}, "how_its_cells_were_made": "The learned potential PET-MAD-S 1.6 cooled 6 melts of about 101 atoms (starting temperature 4000 to 4500 K) at 88 to 98 K/ps, with its pressure corrected to DFT's, to 45% of their starting temperature, and then to 300 K in a few ps. VASP, in r²SCAN+rVV10 without spin, then relaxed each glass's atoms and volume at 0 K. Springs kept the hot anions from pairing. So fast a quench leaves more disorder than a real glass has, and the composition may really crystallise or unmix.", "cell": "Number 6 of 6. One cell's values scatter about the glass's.", "atoms_in_the_cell": {"Hf": 19, "Nb": 6, "O": 69, "Si": 8}, "structure": {"method": "A learned potential's quench, last relaxed in r²SCAN+rVV10 by our DFT code.", "cubic_cell_side_angstrom": 11.072, "positions_angstrom": {"Hf": [[5.42, 4.18, 2.73], [3.49, 1.44, 4.39], [6.68, 0.4, 5.95], [0.39, 8.89, 7.71], [8.79, 3.19, 4.59], [7.07, 1.17, 2.66], [8.31, 3.67, 0.7], [2.24, 9.07, 3.66], [2.86, 2.63, 7.79], [10.29, 1.06, 7.09], [2.02, 6.44, 6.5], [9.05, 3.94, 8.13], [7.97, 1.33, 9.38], [10.03, 10.34, 4.34], [4.84, 9.97, 2.3], [4.74, 7.09, 4.87], [7.87, 6.79, 1.64], [0.88, 3.34, 5.44], [10.6, 6.87, 4.33]], "Nb": [[4.67, 6.28, 11.04], [0.65, 3.05, 2.26], [8.36, 8.64, 9.64], [5.56, 5.09, 7.56], [3.69, 10.35, 6.99], [10.92, 5.76, 0.92]], "O": [[2.81, 10.58, 5.33], [2.93, 3.01, 5.75], [4.46, 5.43, 3.82], [5.43, 5.75, 9.35], [3.93, 1.18, 0.27], [7.05, 6.89, 3.56], [4.35, 4.86, 1.04], [0.08, 10.79, 8.7], [3.42, 11.06, 2.93], [6.07, 0.03, 1.05], [6.95, 8.1, 8.4], [9.82, 2.14, 8.79], [4.78, 0.91, 5.9], [7.98, 1.19, 7.32], [6.25, 2.52, 1.09], [2.87, 3.02, 9.74], [2.21, 2.84, 1.22], [2.83, 7.68, 5.16], [1.01, 7.61, 3.33], [6.98, 4.97, 1.58], [6.13, 10.72, 3.67], [8.98, 5.67, 0.19], [7.31, 4.4, 7.3], [9.92, 3.3, 6.41], [2.4, 9.14, 7.58], [4.75, 3.49, 7.69], [8.35, 2.78, 2.61], [4.97, 2.32, 3.34], [5.81, 7.38, 0.87], [8.23, 8.33, 0.38], [4.98, 8.55, 6.45], [10.9, 1.39, 1.89], [5.66, 10.44, 7.75], [4.04, 5.94, 6.67], [0.82, 5.14, 10.39], [10.24, 5.4, 8.43], [1.31, 6.93, 8.4], [9.98, 8.21, 8.95], [1.66, 2.29, 3.8], [10.32, 3.73, 0.99], [9.48, 8.47, 4.28], [8.27, 10.42, 9.47], [6.94, 4.32, 4.27], [6.03, 1.38, 9.76], [1.56, 9.42, 10.27], [10.61, 3.58, 3.85], [3.13, 7.29, 10.72], [6.43, 6.32, 5.95], [1.42, 1.0, 10.61], [1.0, 1.93, 6.99], [0.69, 10.31, 3.61], [10.53, 10.19, 6.37], [7.42, 9.6, 6.14], [9.71, 6.42, 2.44], [2.76, 9.0, 1.56], [7.91, 3.42, 9.81], [1.0, 5.02, 2.16], [7.37, 1.69, 4.63], [0.33, 7.65, 6.14], [4.46, 8.47, 3.47], [1.0, 5.32, 5.23], [10.45, 10.53, 0.23], [1.62, 4.52, 7.76], [9.84, 1.23, 5.07], [8.85, 11.01, 2.5], [3.19, 0.67, 8.08], [8.65, 1.4, 0.35], [0.65, 7.47, 0.63], [8.98, 5.51, 5.03]], "Si": [[0.74, 5.45, 8.83], [2.0, 8.3, 0.31], [6.34, 9.03, 7.2], [5.52, 1.34, 0.18], [0.61, 10.75, 10.24], [2.61, 2.04, 10.95], [7.42, 5.82, 4.74], [9.72, 0.51, 1.23]]}}, "density": {"method": "The volume that VASP's r²SCAN+rVV10 gave after the learned potential's quench.", "known_error": "It was 4% from the measured density (root mean square) in 45 oxide glasses and dense films.", "g_per_cm3": 6.46}, "thermal_conductivity": {"method": "Calculated by the harmonic theory of Allen and Feldman, in r²SCAN+rVV10 without spin, by our plane-wave PAW DFT code. That relaxed the cell's atoms again at its volume, to 0.003 eV/Å, and found its force constants by perturbation theory, at 500 eV and Γ. They were interpolated to 4×4×4 wavevectors, with the long-ranged forces of the Born charges. A mode's diffusivity sums its couplings to the others by the heat flux, and we gave that sum's delta function a Gaussian's standard deviation of 1.2 meV, which is four spacings of the lower half of the modes. The modes have Bose–Einstein statistics, and the structure is frozen at every temperature. Anharmonicity, the long free paths of sound waves, any electrons' heat and a film's interfaces are left out.", "known_error": "It usually reads low, and it failed its check on films. For about 55 bulk oxide glasses at room temperature, it gave a median 0.8 of the measured value, and 0.65 to 1.1 for eight in ten. About a quarter of those were measured as diffusivities, which we multiplied by our own heat capacities. For 19 oxide and nitride films the median was 0.8 too, but that range was 0.5 to 1.6, and it predicted the changes between one laboratory's films no better than assuming none. In–Zn and In–Ga–Zn oxides read 0.45 to 0.75, and no oxide of Hf or Zr could be checked. Other temperatures are nearly unchecked, and the cold values can be much lower still, as Si₃N₄'s was at 100 K.", "at_300_k_w_per_m_k": 0.66, "along_x_y_and_z_at_300_k_w_per_m_k": [0.677, 0.636, 0.669], "by_temperature_w_per_m_k": {"100 K": 0.336, "150 K": 0.455, "200 K": 0.544, "250 K": 0.61, "300 K": 0.66, "400 K": 0.727, "500 K": 0.767, "600 K": 0.792}}, "dielectric_response": {"method": "Perturbation theory in r²SCAN+rVV10 by our DFT code, on a shifted 2×2×2 mesh, with the ions' part from the harmonic modes at Γ. One soft mode can dominate that part in a cell.", "known_error": "These weren't themselves checked against measurements. In 356 oxide cells both constants were a median 2% above those of a method in VASP, whose static constant erred by about 25% against measured oxides. That one was 1.6 to 1.8 times too high for five of nine films with much La or Zr, and only 0.4 to 0.6 of the four highest measured constants, those of Nb₂O₅, SrTa₂O₆, LaLuO₃ and a bismuth borate.", "electronic_dielectric_constant": 3.72, "static_dielectric_constant": 13.4, "mean_born_charges_e": {"Hf": 4.88, "Nb": 5.32, "O": -2.22, "Si": 3.6}}, "run_times": ["r²SCAN+rVV10 relaxation, perturbation theory with a field and Allen–Feldman sums in our DFT code (102 atoms): 735 s on 16 vCPUs (AMD EPYC)."]}